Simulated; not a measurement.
{"material": "amorphous Be₀.₈Ti₀.₂O₁.₂ on InGaAs₂", "family": "amorphous insulators on silicon, germanium and other cubic channels", "design": {"channel": "InGaAs2", "host": "Be", "guest": "Ti", "share": 0.2, "nitrogen": 0}, "what": "one cell of amorphous Be₀.₈Ti₀.₂O₁.₂", "formula": "Be48Ti12O72", "method": "Quenched from the melt with the learned potential PET-MAD, which also gave the vibrations, and relaxed with its cell in r²SCAN (our DFT code). The gap with vibrations is from one snapshot, so its difference from the gap at rest is noisy. A gap is at Γ. It passes over one filled level for every 20 anions, and up to as many empty ones that are spread over fewer than ten atoms. The optical permittivity is from r²SCAN in VASP.", "check_against_measurements": {"summary": "This method failed its check, against internal photoemission from one group on 12 channels and photoemission from seven groups on silicon. Between channels, a change in the insulator's conduction edge over the channel's valence edge was 0.68 eV off (root mean square), where 0.5 was allowed and predicting no change gives 0.70. A change of insulator was 0.69 eV off for electrons, against 0.64, and 0.87 for holes, against 0.92. Without silica, both were about twice as far off as predicting no change. Against internal photoemission, the conduction edges of insulators other than silica lay 0.5 eV too low on silicon, on average, and 0.5 eV too high on germanium. Barriers for holes were 0.7 eV too high on average, and Al₂O₃'s and HfO₂'s on silicon 0.9 to 2.3 eV too high. Nine of the alloy channels weren't compared, SiGe among them. The channel's gap, which the barrier for electrons subtracts, is unchecked, as are the density, the permittivity and the bonds.", "properties": {}}, "caveats": ["By our own rule, a cell is partly crystallised if its cations' strongest Bragg peak is over half a perfect crystal's. Glassy ones have 0.15 to 0.4 of it, and some lie between.", "The hybrid's gaps of these glasses can miss those of real films by about 2 eV either way. Silica's is 9.9 eV against a measured 8.9 (Afanas'ev and Stesmans, 2000)."], "quench_ps": 14.7, "partly_crystallised": false, "density_g_cm3": 2.745, "optical_permittivity_zz": 3.26, "gap_ev": {"r2scan": 3.61, "hse06": 4.965, "dielectric_dependent_pbe0": 6.345, "dielectric_dependent_pbe0_with_vibrations": 5.831}, "cations": {"Be": {"anions_around": 3.521, "median_bond_angstrom": 1.599}, "Ti": {"anions_around": 5.167, "median_bond_angstrom": 1.893}}, "largest_force_left_ev_angstrom": 0.031, "structure_from_learned_potential": {"lattice_angstrom": [[10.945, 0.0, 0.0], [0.0, 10.945, 0.0], [0.0, 0.0, 10.945]], "sites_fractional": [["Be", 0.07, 0.3852, 0.1544], ["Be", 0.634, 0.3193, 0.2922], ["Be", 0.9092, 0.4517, 0.3277], ["O", 0.0801, 0.6592, 0.087], ["O", 0.1353, 0.1601, 0.4146], ["Be", 0.7727, 0.5003, 0.916], ["Be", 0.9745, 0.7568, 0.6669], ["Be", 0.9013, 0.5224, 0.7234], ["Be", 0.6052, 0.9993, 0.6173], ["O", 0.9384, 0.0924, 0.6757], ["O", 0.3018, 0.8878, 0.7558], ["Be", 0.3628, 0.1133, 0.5591], ["O", 0.8235, 0.2752, 0.5906], ["O", 0.4614, 0.2783, 0.7505], ["O", 0.6655, 0.4473, 0.5564], ["O", 0.9436, 0.3333, 0.3962], ["O", 0.3588, 0.0454, 0.4258], ["O", 0.2196, 0.6773, 0.4858], ["Be", 0.5777, 0.4876, 0.4543], ["Ti", 0.6747, 0.2233, 0.0715], ["Be", 0.7467, 0.9773, 0.9552], ["O", 0.2384, 0.6208, 0.8872], ["Be", 0.7105, 0.3193, 0.5227], ["O", 0.7945, 0.6817, 0.1763], ["O", 0.4652, 0.0545, 0.6598], ["Be", 0.4595, 0.3389, 0.8832], ["Ti", 0.2057, 0.64, 0.2343], ["O", 0.1047, 0.7628, 0.2995], ["O", 0.5185, 0.8786, 0.0715], ["Ti", 0.1825, 0.2503, 0.9429], ["O", 0.8716, 0.6621, 0.721], ["Ti", 0.391, 0.6176, 0.8254], ["O", 0.588, 0.2676, 0.9282], ["Be", 0.2692, 0.4215, 0.2966], ["Ti", 0.9298, 0.6015, 0.1103], ["Ti", 0.5585, 0.153, 0.7963], ["Be", 0.6985, 0.1137, 0.4163], ["Be", 0.4019, 0.9828, 0.7707], ["O", 0.0802, 0.2965, 0.6054], ["O", 0.1668, 0.8463, 0.9562], ["Be", 0.15, 0.6029, 0.7648], ["Be", 0.0229, 0.4628, 0.9205], ["O", 0.8621, 0.0374, 0.904], ["O", 0.4704, 0.5608, 0.5114], ["Be", 0.2665, 0.0443, 0.1197], ["Be", 0.5137, 0.8195, 0.1979], ["O", 0.219, 0.5031, 0.6634], ["O", 0.1872, 0.0914, 0.014], ["O", 0.167, 0.8941, 0.486], ["Be", 0.4849, 0.5378, 0.246], ["Be", 0.8167, 0.156, 0.6546], ["Be", 0.9366, 0.9893, 0.7835], ["O", 0.7761, 0.4626, 0.7823], ["Be", 0.9423, 0.3415, 0.5425], ["Ti", 0.5393, 0.7151, 0.5795], ["Be", 0.1973, 0.2783, 0.4981], ["O", 0.6755, 0.542, 0.0136], ["Be", 0.1945, 0.7177, 0.0042], ["O", 0.4677, 0.8936, 0.3016], ["O", 0.0138, 0.2464, 0.1845], ["Be", 0.9384, 0.6011, 0.5013], ["O", 0.4237, 0.8437, 0.5334], ["O", 0.0295, 0.2125, 0.8668], ["Be", 0.5055, 0.0165, 0.0422], ["O", 0.5817, 0.4583, 0.3169], ["O", 0.0403, 0.4966, 0.7878], ["Be", 0.6829, 0.5058, 0.6843], ["O", 0.8071, 0.8451, 0.3534], ["O", 0.0853, 0.9862, 0.8105], ["Be", 0.8794, 0.3066, 0.1409], ["Be", 0.0996, 0.7673, 0.4471], ["O", 0.4025, 0.0815, 0.1418], ["Be", 0.335, 0.2743, 0.6923], ["Be", 0.8199, 0.7056, 0.3211], ["O", 0.2278, 0.4084, 0.4351], ["O", 0.4483, 0.5033, 0.0934], ["O", 0.3768, 0.6777, 0.6749], ["Ti", 0.3003, 0.5372, 0.5163], ["O", 0.2174, 0.0696, 0.6141], ["O", 0.6479, 0.244, 0.4204], ["O", 0.3294, 0.2528, 0.558], ["O", 0.7576, 0.2942, 0.2105], ["Be", 0.5401, 0.5272, 0.979], ["O", 0.3473, 0.5571, 0.303], ["O", 0.4801, 0.4792, 0.8574], ["O", 0.6305, 0.6402, 0.7082], ["O", 0.6603, 0.0583, 0.0408], ["O", 0.3259, 0.3198, 0.2099], ["O", 0.2341, 0.9617, 0.2246], ["Be", 0.1327, 0.9796, 0.9449], ["Be", 0.4187, 0.2144, 0.1911], ["O", 0.8789, 0.5836, 0.373], ["O", 0.9857, 0.7298, 0.5244], ["Be", 0.5716, 0.807, 0.9671], ["Be", 0.4305, 0.6533, 0.086], ["Be", 0.6888, 0.8615, 0.4269], ["O", 0.4885, 0.689, 0.9479], ["O", 0.6363, 0.7328, 0.4516], ["O", 0.9297, 0.4487, 0.1821], ["Be", 0.4696, 0.9428, 0.434], ["Be", 0.0863, 0.4358, 0.6579], ["O", 0.4733, 0.0336, 0.8873], ["O", 0.6232, 0.9904, 0.4659], ["O", 0.8374, 0.2611, 0.0087], ["O", 0.6997, 0.8422, 0.9124], ["O", 0.6289, 0.8616, 0.6633], ["Ti", 0.749, 0.7808, 0.7538], ["O", 0.0049, 0.9915, 0.283], ["Ti", 0.9901, 0.1718, 0.3323], ["Ti", 0.2701, 0.816, 0.5994], ["O", 0.8843, 0.872, 0.7202], ["Be", 0.1146, 0.9057, 0.2679], ["Be", 0.8806, 0.9622, 0.3375], ["O", 0.1195, 0.7452, 0.7208], ["O", 0.2332, 0.2388, 0.7843], ["Be", 0.6718, 0.6274, 0.1304], ["O", 0.9042, 0.535, 0.9644], ["O", 0.9577, 0.4856, 0.5849], ["Be", 0.9085, 0.1701, 0.9279], ["O", 0.2999, 0.7024, 0.1106], ["Be", 0.2044, 0.0362, 0.4706], ["Be", 0.3623, 0.9886, 0.2825], ["Be", 0.3661, 0.3874, 0.0917], ["O", 0.1514, 0.4793, 0.2282], ["O", 0.5508, 0.2534, 0.1849], ["Be", 0.1655, 0.8552, 0.8096], ["O", 0.6871, 0.1029, 0.6955], ["O", 0.1024, 0.3892, 0.0107], ["O", 0.3462, 0.3151, 0.9733], ["O", 0.5447, 0.6758, 0.1852], ["O", 0.8329, 0.089, 0.3797], ["Ti", 0.0967, 0.1437, 0.7051]]}, "structure_after_r2scan": {"lattice_angstrom": [[10.79, 0.093, 0.273], [0.093, 10.939, -0.008], [0.273, -0.008, 11.073]], "sites_fractional": [["Be", 0.0646, 0.383, 0.1542], ["Be", 0.6299, 0.3152, 0.2937], ["Be", 0.9127, 0.4536, 0.3308], ["O", 0.067, 0.6623, 0.0963], ["O", 0.138, 0.1605, 0.4176], ["Be", 0.7734, 0.5001, 0.916], ["Be", 0.9796, 0.7574, 0.6702], ["Be", 0.9044, 0.5249, 0.7267], ["Be", 0.6052, 0.9984, 0.6122], ["O", 0.9418, 0.098, 0.68], ["O", 0.3021, 0.8899, 0.7549], ["Be", 0.3648, 0.1159, 0.5583], ["O", 0.8219, 0.2768, 0.5901], ["O", 0.4666, 0.2807, 0.7475], ["O", 0.6672, 0.4514, 0.5522], ["O", 0.9477, 0.3356, 0.3985], ["O", 0.3615, 0.0475, 0.4247], ["O", 0.2279, 0.6821, 0.4965], ["Be", 0.5823, 0.4903, 0.4492], ["Ti", 0.6715, 0.2195, 0.0725], ["Be", 0.7424, 0.9754, 0.9544], ["O", 0.2329, 0.6183, 0.8856], ["Be", 0.7095, 0.3199, 0.522], ["O", 0.7781, 0.672, 0.1887], ["O", 0.4654, 0.0552, 0.6572], ["Be", 0.4651, 0.3384, 0.88], ["Ti", 0.1941, 0.6372, 0.2293], ["O", 0.1142, 0.7647, 0.3096], ["O", 0.5087, 0.8764, 0.068], ["Ti", 0.1852, 0.2491, 0.9436], ["O", 0.8787, 0.6655, 0.7338], ["Ti", 0.3927, 0.6162, 0.8273], ["O", 0.5896, 0.2597, 0.9246], ["Be", 0.2553, 0.4198, 0.2952], ["Ti", 0.9162, 0.5963, 0.1157], ["Ti", 0.5599, 0.1511, 0.793], ["Be", 0.6992, 0.1164, 0.4183], ["Be", 0.4026, 0.9832, 0.7685], ["O", 0.0814, 0.298, 0.6084], ["O", 0.1587, 0.844, 0.9555], ["Be", 0.1523, 0.6024, 0.7632], ["Be", 0.0245, 0.4623, 0.9209], ["O", 0.8575, 0.0392, 0.903], ["O", 0.4714, 0.5676, 0.5036], ["Be", 0.2678, 0.0428, 0.1185], ["Be", 0.5102, 0.819, 0.1938], ["O", 0.2251, 0.5046, 0.6589], ["O", 0.1902, 0.0877, 0.0131], ["O", 0.1699, 0.8969, 0.4931], ["Be", 0.4768, 0.5349, 0.2458], ["Be", 0.8188, 0.1558, 0.6501], ["Be", 0.9373, 0.9919, 0.7829], ["O", 0.7767, 0.4648, 0.782], ["Be", 0.9439, 0.3446, 0.5443], ["Ti", 0.5496, 0.7159, 0.5757], ["Be", 0.1994, 0.2785, 0.5001], ["O", 0.6728, 0.5387, 0.0162], ["Be", 0.1845, 0.7157, 0.004], ["O", 0.4793, 0.8998, 0.2984], ["O", 0.0151, 0.2436, 0.1841], ["Be", 0.9409, 0.6024, 0.5017], ["O", 0.4313, 0.8423, 0.5277], ["O", 0.0309, 0.2126, 0.8721], ["Be", 0.5035, 0.0157, 0.0413], ["O", 0.5813, 0.4597, 0.3127], ["O", 0.0426, 0.4945, 0.7878], ["Be", 0.6881, 0.5051, 0.6807], ["O", 0.8145, 0.8489, 0.348], ["O", 0.0851, 0.9875, 0.8131], ["Be", 0.8769, 0.2982, 0.1445], ["Be", 0.106, 0.7692, 0.4551], ["O", 0.4028, 0.0857, 0.1383], ["Be", 0.3412, 0.2792, 0.6896], ["Be", 0.7955, 0.7025, 0.3389], ["O", 0.2219, 0.4066, 0.4341], ["O", 0.4419, 0.5011, 0.0912], ["O", 0.3935, 0.6851, 0.6838], ["Ti", 0.3022, 0.5343, 0.506], ["O", 0.2214, 0.0736, 0.6147], ["O", 0.6437, 0.246, 0.4248], ["O", 0.3349, 0.2573, 0.5569], ["O", 0.7545, 0.2722, 0.2141], ["Be", 0.5392, 0.5255, 0.9773], ["O", 0.3354, 0.5551, 0.3019], ["O", 0.488, 0.4779, 0.8561], ["O", 0.6406, 0.6426, 0.6986], ["O", 0.6538, 0.0549, 0.0427], ["O", 0.3135, 0.3195, 0.2051], ["O", 0.2432, 0.9585, 0.2245], ["Be", 0.1312, 0.9797, 0.9455], ["Be", 0.4125, 0.2171, 0.1888], ["O", 0.8811, 0.5847, 0.3776], ["O", 0.9884, 0.7286, 0.5297], ["Be", 0.5652, 0.806, 0.9628], ["Be", 0.4243, 0.6513, 0.085], ["Be", 0.6933, 0.8654, 0.4215], ["O", 0.4869, 0.6863, 0.9472], ["O", 0.6567, 0.7263, 0.4404], ["O", 0.9173, 0.4424, 0.1851], ["Be", 0.4745, 0.946, 0.4307], ["Be", 0.0901, 0.4368, 0.6574], ["O", 0.4732, 0.031, 0.8826], ["O", 0.6236, 0.9919, 0.4627], ["O", 0.8354, 0.2627, 0.011], ["O", 0.6951, 0.8447, 0.906], ["O", 0.6311, 0.8602, 0.6542], ["Ti", 0.752, 0.7848, 0.7492], ["O", 0.0131, 0.9945, 0.283], ["Ti", 0.9946, 0.1726, 0.335], ["Ti", 0.2744, 0.8185, 0.6004], ["O", 0.8876, 0.877, 0.7162], ["Be", 0.1223, 0.9052, 0.2711], ["Be", 0.8873, 0.9647, 0.3402], ["O", 0.1228, 0.7457, 0.7217], ["O", 0.2365, 0.2418, 0.7838], ["Be", 0.6613, 0.6191, 0.1352], ["O", 0.9027, 0.5325, 0.9676], ["O", 0.96, 0.4885, 0.5873], ["Be", 0.9057, 0.1697, 0.9284], ["O", 0.2899, 0.6988, 0.1047], ["Be", 0.2069, 0.0388, 0.4741], ["Be", 0.3682, 0.9916, 0.2818], ["Be", 0.3594, 0.3868, 0.0882], ["O", 0.136, 0.4773, 0.233], ["O", 0.5444, 0.2598, 0.1863], ["Be", 0.164, 0.8544, 0.8107], ["O", 0.6895, 0.0972, 0.6877], ["O", 0.1026, 0.3905, 0.0114], ["O", 0.3471, 0.3142, 0.9707], ["O", 0.531, 0.6739, 0.1836], ["O", 0.8393, 0.0911, 0.3908], ["Ti", 0.099, 0.1481, 0.7108]]}, "run_times": ["r²SCAN and HSE06 on the channel's crystal in our DFT code (8 atoms): 279 s on 16 vCPUs (AMD EPYC).", "melt, quench and vibrations of the glass with PET-MAD, 6 runs (132 atoms): 2,782 to 10,249 s each on 4 vCPUs (AMD EPYC).", "r²SCAN relaxation of the glass in our DFT code, 6 runs (132 atoms): 163 to 365 s each on 16 vCPUs (AMD EPYC, Intel Xeon).", "levels of the glass in our DFT code, once with HSE06 and twice with dielectric-dependent PBE0, 6 runs (132 atoms): 193 to 381 s each on 16 vCPUs (AMD EPYC).", "melt and quench of the insulator on the channel with PET-MAD, 10 runs (287 atoms): 1,102 to 2,551 s each on 16 vCPUs (AMD EPYC, Intel Xeon).", "r²SCAN relaxation of the stack in our DFT code, 10 runs (287 atoms): 243 to 424 s each on 16 vCPUs (AMD EPYC, Intel Xeon)."]}